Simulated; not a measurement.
{"material": "amorphous SiO₂/largely crystalline HfO₂ with an oxide layer of 50% Dy and 50% Sr", "family": "dipole layers between amorphous silica and largely crystalline hafnia", "design": {"dopant": "Dy", "codopant": "Sr", "share": 50}, "added_cations_1e14_per_cm2": {"Dy": 3.63, "Sr": 3.63}, "method": "Learned potentials made this structure. NEP89 quenched the two films, and PET-MAD relaxed them, and then, with every mass set to 25 u, melted the middle of the stack at 5000 K, held it at 3200 K for 4.5 ps, cooled it to 1400 K in 9 ps and then to 100 K, and relaxed it. r²SCAN in our DFT code at 500 eV (PAW, Γ point, dipole correction) then relaxed it for up to 12 steps, towards 0.12 eV/Å. Atoms tagged 0 stayed where the potentials put them, and those tagged 2 moved as one body. The undoped stacks' and crystalline oxides' values were calculated beforehand in our DFT code, with the same PAW files. A threshold shift is the vacuum step of a blank, which is the same stack with a layer of HfO₂, less this stack's. The learned potential is poor for open 4f shells, so it melted Y in place of Dy, and only the DFT relaxation tells the two apart. There Dy is trivalent, with its 4f electrons held in the core, so their levels are left out of the gap.", "check_against_measurements": "This method missed its check: for six elements, differences between mean shifts were 0.32 V off, where 0.25 was allowed and predicting no change gives 0.44. That supports a large change's direction, and not its size. The other quantities are unchecked. Measured with Dy alone, in other stacks: about −0.25 V from a 1 nm cap, of which an unknown share reached the interface (Van Elshocht et al., Journal of Vacuum Science and Technology B 27, 209, 2009). Measured with Sr alone, in other stacks: the most negative of five caps of unknown dose (Kirsch et al., Applied Physics Letters, 2008), whose shifts were 0.25 to 0.6 V in size (Sivasubramani et al., VLSI Symposium 2007).", "limits": "There is no silicon channel, gate metal or fixed charge, and the layer was put at the interface by hand. The potentials have no explicit long-range electrostatics. PET-MAD's energies favour large dipoles more than r²SCAN's do, so it probably exaggerates differences between layers. The slab's free faces can set its gap. The melt's height is fixed by an assumed volume for each oxide, which the added thickness mostly repeats.", "note": "This is one small glass. Its step scatters from glass to glass by 0.6 to 1.2 V, depending on the layer, so only the mean of many is a prediction. A state's shares are as our DFT code divides it among the atoms, and another division would give other shares.", "caution": "Some of these results are doubtful; see the notes after them.", "zero_of_the_shifts": "The blank only adds HfO₂ to HfO₂, which should shift nothing, yet its vacuum step lies 0.26 ± 0.05 V from that of the stack with no layer, for an unknown cause. So the zero of these shifts is unsure by about that much, and those from the blank were mostly more negative than the measured ones.", "threshold_shift_of_all_cells_V": {"mean": -0.905, "standard_error": 0.085, "cells": 127, "mean_from_the_stack_with_no_layer": -0.65}, "r2SCAN": {"vacuum_step_hafnia_less_silica_eV": -0.381, "slab_gap_eV": 4.367, "highest_filled_state_shares": {"O": 0.95, "Si": 0.02, "Hf": 0.01, "Sr": 0.01, "Dy": 0.01}, "lowest_empty_state_shares": {"O": 0.48, "Si": 0.04, "Hf": 0.45, "Sr": 0.01, "Dy": 0.02}, "threshold_shift_V": -1.237, "largest_force_left_eV_per_angstrom": 0.105, "dopants": {"Dy": {"effective_coordination_number": 5.09, "oxygen_bond_angstrom": 2.264, "share_of_its_oxygens_on_Si": 0.42, "share_of_its_oxygens_on_Hf": 0.58}, "Sr": {"effective_coordination_number": 5.75, "oxygen_bond_angstrom": 2.534, "share_of_its_oxygens_on_Si": 0.68, "share_of_its_oxygens_on_Hf": 0.41}}, "Si_O_Si_bridges": 41, "oxygens_on_one_Si": 14, "O_O_bonds": 0}, "structure_from_the_learned_potentials": {"cell_angstrom": [10.5, 10.5, 29.0], "elements": "O O O O Si O Si O O O O O Si O O Si Si Si O Si Si O O O Si O Si O O Si O O O Si O O O O O Si Si O O Si O O O O O Si Si O O O O O O Si Si O Si O O O Si Si O O Si O O Si O O Hf Hf O O O O O O O O O Hf Hf O Hf O Hf Hf Hf Hf O O Hf O Hf O O O O O O O O Hf Hf O Hf Hf Hf O O O Hf O O O O O O Hf O Hf O O O O O O Hf Hf O O O Hf O O O O Hf Hf O O O Sr O Sr O O O Sr Dy O Dy O O Dy Sr Dy", "tags": "101100001101111010111001000011101101111100010001011101000000111001010010112112121122211212111222212212111212222211222221211211111212212111122212111111111111111111", "positions_angstrom": [[4.262, 8.698, 9.577], [8.443, 6.073, 7.743], [3.916, 4.022, 11.624], [5.118, 9.862, 11.813], [9.724, 2.888, 8.225], [2.887, 0.908, 7.929], [4.263, 3.494, 6.897], [10.034, 6.24, 5.733], [0.796, 8.917, 10.08], [2.749, 2.008, 13.205], [4.219, 4.968, 6.23], [10.36, 6.546, 10.112], [3.504, 1.768, 9.186], [4.836, 6.109, 12.889], [1.018, 7.587, 12.381], [7.697, 0.242, 5.754], [1.768, 1.61, 11.929], [8.454, 5.959, 6.11], [8.747, 1.465, 12.237], [1.4, 3.187, 16.862], [4.967, 5.211, 11.565], [3.634, 6.554, 8.092], [2.22, 6.694, 5.927], [1.097, 0.214, 12.187], [1.938, 1.7, 6.843], [7.77, 4.581, 5.52], [6.352, 8.117, 6.014], [4.83, 7.526, 5.87], [7.999, 5.762, 10.178], [5.168, 9.878, 10.197], [8.946, 3.968, 11.794], [3.028, 2.708, 6.141], [8.917, 8.835, 8.938], [9.245, 5.75, 9.167], [8.655, 2.882, 7.037], [9.344, 2.132, 9.666], [4.791, 0.417, 14.104], [6.405, 4.38, 11.586], [2.572, 1.79, 10.484], [9.522, 2.522, 11.283], [7.491, 9.409, 8.397], [9.236, 10.458, 5.311], [0.541, 7.594, 7.828], [1.836, 8.08, 13.801], [6.641, 9.567, 5.282], [3.904, 3.24, 8.489], [10.012, 4.357, 8.859], [6.717, 9.742, 9.769], [6.643, 8.289, 7.597], [3.885, 7.104, 9.574], [7.847, 5.151, 11.674], [5.754, 8.592, 14.15], [7.672, 0.173, 7.388], [2.346, 6.838, 14.663], [0.144, 10.117, 7.596], [0.609, 8.67, 5.427], [5.844, 3.1, 6.726], [0.024, 8.908, 8.676], [0.727, 7.261, 6.228], [7.322, 1.73, 5.202], [1.058, 7.43, 10.766], [0.571, 2.74, 11.777], [2.512, 6.884, 10.396], [1.306, 0.767, 5.67], [0.179, 10.134, 5.965], [4.685, 9.473, 13.363], [0.671, 2.4, 7.643], [7.875, 6.183, 12.884], [3.73, 6.478, 6.494], [7.495, 7.1, 5.468], [4.806, 0.906, 9.716], [7.357, 3.101, 6.108], [4.795, 5.282, 20.216], [2.656, 0.553, 18.94], [7.379, 7.142, 23.37], [0.881, 3.962, 19.628], [4.75, 5.107, 15.531], [8.527, 1.893, 23.798], [5.066, 10.494, 18.028], [8.853, 3.644, 21.985], [8.039, 2.991, 19.479], [10.099, 8.922, 20.171], [3.277, 5.389, 23.795], [0.879, 3.64, 21.792], [0.84, 8.892, 23.75], [0.827, 0.003, 19.699], [9.006, 1.904, 18.182], [8.528, 8.891, 23.798], [6.339, 3.877, 19.707], [6.128, 3.645, 21.785], [3.294, 9.147, 18.194], [4.085, 1.844, 18.245], [0.736, 7.249, 19.403], [7.38, 3.643, 23.371], [3.283, 8.896, 23.794], [6.087, 8.894, 23.739], [4.719, 8.895, 22.265], [0.025, 3.414, 17.766], [9.971, 8.893, 22.276], [3.282, 1.893, 23.794], [8.886, 0.2, 14.988], [3.598, 3.643, 21.977], [7.321, 5.452, 16.231], [1.899, 5.581, 18.923], [7.002, 8.337, 18.904], [3.603, 7.143, 21.985], [4.279, 2.098, 16.177], [4.718, 1.895, 22.264], [7.382, 0.141, 23.371], [0.838, 1.894, 23.753], [9.97, 1.894, 22.277], [2.132, 3.641, 23.375], [6.315, 10.287, 19.592], [3.068, 9.971, 16.325], [8.852, 7.146, 21.98], [6.082, 5.394, 23.742], [2.132, 7.143, 23.375], [6.129, 7.141, 21.783], [0.881, 7.146, 21.791], [5.441, 3.447, 17.984], [3.602, 0.145, 21.978], [2.421, 3.078, 18.185], [4.405, 7.383, 17.973], [2.137, 0.142, 23.376], [2.074, 8.771, 19.796], [5.533, 7.067, 19.629], [7.968, 8.224, 16.13], [10.493, 1.933, 20.051], [5.191, 1.852, 20.022], [0.835, 5.397, 23.743], [4.794, 8.934, 20.152], [8.525, 5.395, 23.794], [4.716, 5.392, 22.267], [6.144, 3.773, 16.079], [6.086, 1.896, 23.738], [10.367, 0.253, 17.926], [10.173, 5.417, 20.153], [7.937, 6.915, 17.603], [7.7, 0.412, 18.397], [8.855, 0.143, 21.985], [0.881, 0.142, 21.795], [6.13, 0.142, 21.785], [3.038, 0.984, 15.108], [9.966, 5.396, 22.27], [3.132, 9.006, 13.376], [0.684, 8.924, 14.547], [1.708, 7.952, 17.493], [5.364, 2.156, 12.327], [5.013, 6.201, 10.26], [9.628, 9.683, 12.741], [1.752, 4.466, 15.983], [8.018, 2.571, 16.557], [7.011, 5.715, 19.045], [6.602, 10.264, 15.978], [2.868, 6.171, 16.783], [1.347, 1.898, 15.892], [6.343, 6.545, 14.398], [9.81, 7.248, 17.917], [6.651, 2.897, 14.329], [10.093, 9.156, 16.399], [2.853, 4.649, 13.717], [8.724, 2.216, 14.466]]}, "structure_after_r2SCAN": {"cell_angstrom": [10.5, 10.5, 29.0], "elements": "O O O O Si O Si O O O O O Si O O Si Si Si O Si Si O O O Si O Si O O Si O O O Si O O O O O Si Si O O Si O O O O O Si Si O O O O O O Si Si O Si O O O Si Si O O Si O O Si O O Hf Hf O O O O O O O O O Hf Hf O Hf O Hf Hf Hf Hf O O Hf O Hf O O O O O O O O Hf Hf O Hf Hf Hf O O O Hf O O O O O O Hf O Hf O O O O O O Hf Hf O O O Hf O O O O Hf Hf O O O Sr O Sr O O O Sr Dy O Dy O O Dy Sr Dy", "tags": "101100001101111010111001000011101101111100010001011101000000111001010010112112121122211212111222212212111212222211222221211211111212212111122212111111111111111111", "positions_angstrom": [[4.217, 8.796, 9.412], [8.443, 6.073, 7.743], [3.747, 4.142, 11.306], [4.966, 9.883, 11.703], [9.724, 2.888, 8.225], [2.887, 0.908, 7.929], [4.263, 3.494, 6.897], [10.034, 6.24, 5.733], [0.747, 8.934, 10.118], [2.639, 2.396, 13.048], [4.219, 4.968, 6.23], [10.34, 6.549, 10.021], [3.514, 1.774, 9.167], [4.702, 6.099, 12.747], [0.838, 7.37, 12.308], [7.697, 0.242, 5.754], [1.715, 1.78, 11.876], [8.454, 5.959, 6.11], [8.756, 1.351, 12.109], [0.762, 3.163, 16.445], [4.87, 5.252, 11.401], [3.634, 6.554, 8.092], [2.22, 6.694, 5.927], [1.166, 0.474, 12.649], [1.938, 1.7, 6.843], [7.77, 4.581, 5.52], [6.352, 8.117, 6.014], [4.83, 7.526, 5.87], [7.977, 5.734, 10.167], [5.14, 9.92, 10.112], [8.792, 3.876, 11.762], [3.028, 2.708, 6.141], [8.916, 8.839, 8.937], [9.21, 5.725, 9.16], [8.655, 2.882, 7.037], [9.195, 2.098, 9.567], [4.181, 0.351, 13.91], [6.266, 4.357, 11.443], [2.592, 1.63, 10.483], [9.393, 2.483, 11.17], [7.491, 9.409, 8.397], [9.236, 10.458, 5.311], [0.541, 7.594, 7.828], [1.64, 7.965, 13.679], [6.641, 9.567, 5.282], [3.904, 3.24, 8.489], [10.012, 4.357, 8.859], [6.706, 9.738, 9.762], [6.643, 8.289, 7.597], [3.885, 7.199, 9.526], [7.714, 5.087, 11.635], [5.45, 8.615, 13.997], [7.672, 0.173, 7.388], [2.188, 6.829, 14.623], [0.144, 10.117, 7.596], [0.609, 8.67, 5.427], [5.844, 3.1, 6.726], [0.024, 8.908, 8.676], [0.727, 7.261, 6.228], [7.322, 1.73, 5.202], [1.021, 7.39, 10.712], [0.479, 2.726, 11.428], [2.514, 6.978, 10.354], [1.306, 0.767, 5.67], [0.179, 10.134, 5.965], [4.362, 9.428, 13.179], [0.671, 2.4, 7.643], [7.72, 6.124, 12.833], [3.73, 6.478, 6.494], [7.495, 7.1, 5.468], [4.859, 0.96, 9.628], [7.357, 3.101, 6.108], [4.268, 5.19, 19.824], [2.178, 0.454, 18.648], [6.837, 7.054, 22.995], [0.341, 3.866, 19.261], [4.507, 5.044, 15.306], [7.985, 1.804, 23.422], [4.554, 10.418, 17.579], [8.311, 3.555, 21.61], [7.468, 2.87, 19.168], [9.624, 8.816, 19.809], [2.734, 5.3, 23.42], [0.337, 3.551, 21.417], [0.298, 8.803, 23.375], [0.364, -0.1, 19.358], [8.52, 1.742, 17.969], [7.986, 8.802, 23.423], [5.743, 3.716, 19.32], [5.585, 3.556, 21.41], [2.788, 9.056, 17.832], [3.481, 1.729, 17.713], [0.292, 7.14, 19.107], [6.837, 3.554, 22.996], [2.74, 8.807, 23.419], [5.544, 8.805, 23.364], [4.176, 8.806, 21.889], [-0.582, 3.386, 17.409], [9.428, 8.804, 21.9], [2.739, 1.804, 23.419], [8.608, -0.044, 14.686], [3.056, 3.554, 21.602], [7.119, 5.298, 15.965], [1.453, 5.446, 18.674], [6.534, 8.208, 18.554], [3.061, 7.054, 21.61], [3.387, 2.076, 15.755], [4.176, 1.806, 21.889], [6.84, 0.052, 22.996], [0.295, 1.805, 23.377], [9.428, 1.805, 21.902], [1.59, 3.552, 23.0], [5.699, 10.291, 19.242], [2.321, 10.027, 16.077], [8.309, 7.057, 21.604], [5.54, 5.305, 23.367], [1.59, 7.054, 23.0], [5.587, 7.052, 21.408], [0.339, 7.057, 21.416], [4.985, 3.198, 17.528], [3.06, 0.057, 21.603], [1.78, 2.942, 17.764], [3.96, 7.337, 17.622], [1.594, 0.053, 23.001], [1.609, 8.679, 19.463], [5.074, 6.98, 19.268], [7.533, 8.023, 15.819], [9.96, 1.83, 19.688], [4.634, 1.739, 19.621], [0.292, 5.308, 23.368], [4.297, 8.857, 19.775], [7.982, 5.307, 23.419], [4.173, 5.303, 21.891], [5.926, 3.714, 15.775], [5.544, 1.807, 23.363], [9.902, 0.121, 17.588], [9.643, 5.332, 19.772], [7.54, 6.799, 17.373], [7.221, 0.255, 18.149], [8.312, 0.054, 21.61], [0.338, 0.053, 21.42], [5.587, 0.053, 21.41], [2.267, 0.867, 14.646], [9.424, 5.307, 21.895], [2.894, 8.771, 13.002], [0.47, 8.864, 14.314], [1.278, 7.771, 17.19], [5.039, 2.187, 12.254], [5.06, 6.362, 10.2], [9.541, 9.619, 12.533], [1.229, 4.449, 15.636], [7.593, 2.281, 16.281], [6.468, 5.548, 18.649], [6.311, 10.19, 15.737], [2.505, 5.951, 16.634], [0.482, 1.959, 15.364], [6.16, 6.582, 14.292], [9.4, 7.176, 17.616], [6.457, 2.805, 14.066], [9.752, 8.972, 16.133], [2.697, 4.762, 13.502], [8.61, 2.015, 14.352]]}, "notes_on_the_results": {"known_limit": "Where our DFT code holds a lanthanide's 4f shell in the core, it uses pslibrary's PAW files with an added f projector. That projector was set by agreement with VASP, so a repeat in VASP isn't wholly independent. "}, "run_times": ["melt and quench of 2 cells with the learned potential PET-MAD, 64 runs (162 atoms): 2,756 to 5,917 s each on 4 vCPUs (AMD EPYC, Intel Xeon).", "r²SCAN relaxation in our DFT code, 128 runs (162 atoms): 117 to 657 s each on 16 vCPUs (AMD EPYC, Intel Xeon).", "HSE06 single point in our DFT code, 3 runs (162 atoms): 577 to 1,061 s each on 16 vCPUs (AMD EPYC, Intel Xeon)."]}